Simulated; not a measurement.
{"formula": "Ca2PtAu2", "space_group": "C2/m", "property": "relaxed structure and formation energy", "method": {"name": "r²SCAN", "program": "our DFT code", "known_error": "On alloys and other crystals with few anions or none in our tests, it missed measured formation enthalpies by 0.05 eV per atom and volumes by 1.5% on average. Its competing phases and elements may have used any of our builds. Put on one zero, their energies agreed within 0.13 meV per atom in nine of ten, but about one magnetic run in fifty ended in another state."}, "notes": ["A learned potential took the relaxation's first steps, and DFT finished it. No distortion of lower symmetry was looked for, except any that an order of spins or orbitals brings, so the crystal may be unstable against one.", "The values with spin–orbit coupling rest on a further run, with no atom moved. All the others leave it out. In our tests on six compounds, our DFT code and VASP differed by 0.01 eV per atom on average in the coupling's effect on the formation energy.", "The hull is built from a list of measured and predicted phases of these elements, in the same method. Most of those were relaxed by a learned potential and then loosely by DFT, which in a few left the potential's cell as it was.", "In our tests the cohesive energies of 22 transition metals missed by 0.4 eV per atom on average, and a compound carries its elements' errors in proportion.", "The states at the Fermi level are averaged over about 0.1 eV.", "A label such as Ca1 counts that element's sites, in the structure's order.", "The formation energy is relative to fcc Ca, fcc Pt and fcc Au.", "Our list of phases has no other structure of this formula, so none was compared."], "values": {"formation_energy_eV_per_atom": -0.815, "energy_above_hull_meV_per_atom": 68, "cohesive_energy_eV_per_atom": 4.15, "band_gap_eV": 0.0, "states_at_fermi_level_per_eV_per_atom": 0.28, "unenhanced_sommerfeld_coefficient_mJ_per_K2_per_mol_of_atoms": 0.66, "density_g_per_cm3": 9.69, "volume_Å3_per_atom": 22.92, "magnetic_order": "none", "formation_energy_with_spin_orbit_eV_per_atom": -0.797, "band_gap_with_spin_orbit_eV": 0.0, "states_at_fermi_level_with_spin_orbit_per_eV_per_atom": 0.28, "dimensions_of_bonding": 3, "is_polar": false, "nearest_neighbours_Å": {"Pt–Au": 2.69, "Ca–Au": 2.97, "Ca–Pt": 2.98}, "neighbours": {"Ca1": "3 Pt (2 at 3.02 and 1 at 3.17 Å), 7 Au at 3.08 to 3.45 Å and 2 Ca at 3.67 and 3.68 Å", "Ca2": "6 Au at 2.97 to 3.34 Å and 2 Pt at 2.98 Å", "Pt": "4 Au (1 at 2.69, 2 at 2.71 and 1 at 3.00 Å) and 5 Ca (2 at 2.98, 2 at 3.02 and 1 at 3.17 Å)", "Au1": "3 Pt (2 at 2.71 and 1 at 3.00 Å), 1 Au at 2.77 Å and 6 Ca at 3.08 to 3.45 Å", "Au2": "1 Pt at 2.69 Å, 1 Au at 2.80 Å and 7 Ca at 2.97 to 3.22 Å"}, "lowest_mixture_of_other_formulas": [{"formula": "Ca7Au10", "space_group": "Cmce", "share_of_atoms": 0.567, "formation_energy_eV_per_atom": -0.817, "structure_is_by_analogy": true}, {"formula": "CaPt2", "space_group": "Fd-3m", "share_of_atoms": 0.3, "formation_energy_eV_per_atom": -1.024, "structure_is_from": "the Materials Project"}, {"formula": "CaAu", "space_group": "P2_1/m", "share_of_atoms": 0.133, "formation_energy_eV_per_atom": -0.853, "structure_is_by_analogy": true}], "energy_above_that_mixture_meV_per_atom": 68}, "structure": {"cell": {"a": 10.673, "b": 4.175, "c": 11.197, "beta": 113.24}, "sites": [["Ca", "4i", 0.0083, 0, 0.3396], ["Ca", "4i", 0.1917, 0, 0.1218], ["Pt", "4i", 0.298, 0, 0.6841], ["Au", "4i", 0.3589, 0, 0.4448], ["Au", "4i", 0.4631, 0, 0.1071]], "relaxed_in": "r²SCAN", "before_relaxation": {"source": "a calculated one from the Alexandria database", "space_group": "C2/m", "cell": {"a": 10.696, "b": 4.122, "c": 11.408, "beta": 111.72}, "sites": [["Ca", "4i", 0.003, 0, 0.3374], ["Ca", "4i", 0.1891, 0, 0.1207], ["Pt", "4i", 0.3011, 0, 0.688], ["Au", "4i", 0.3569, 0, 0.4504], ["Au", "4i", 0.4613, 0, 0.1069]]}}, "notes_on_the_results": {"notes": ["No lower state came from starting with parallel spins.", "Its electrons could fill whole bands, but these overlap the next by at least 1.57 eV."]}, "run_times": {"relaxation_and_ground_state": ["The learned potential PET-MAD, first guess at the structure, which DFT may not use (10 atoms): 16 s on 4 vCPUs (Intel Xeon).", "Our DFT code, r²SCAN single point, 2 runs (10 atoms): 14 s (48 k-points, spin-polarised) and 38 s (180 k-points, light settings) on 4 vCPUs.", "Our DFT code, r²SCAN single point, 3 runs (10 atoms): from 9 s to 23 s (both of those: 180 k-points, spin-polarised, light settings) on 16 vCPUs, summing to 45 s.", "Our DFT code, r²SCAN relaxation (10 atoms, 180 k-points, 5 steps): 14 s on 16 vCPUs (AMD EPYC).", "Our DFT code, r²SCAN single point with band energies (10 atoms, 200 k-points, bands at 283 k-points): 19 s on 16 vCPUs (AMD EPYC).", "Our DFT code, r²SCAN single point with density of states (10 atoms, 98 k-points, 784-point k-mesh for the density of states): 14 s on 16 vCPUs (AMD EPYC).", "Our DFT code, r²SCAN+SOC single point with density of states (10 atoms, 98 k-points, 784-point k-mesh for the density of states): 45 s on 16 vCPUs (AMD EPYC).", "Together these used 41 vCPU-minutes."]}}